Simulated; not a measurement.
{"formula": "Ba3Pt3Zn8", "space_group": "Immm", "property": "relaxed structure and formation energy", "method": {"name": "r²SCAN", "program": "our DFT code", "known_error": "On alloys and other crystals with few anions or none in our tests, it missed measured formation enthalpies by 0.05 eV per atom and volumes by 1.5% on average. Its competing phases and elements may have used any of our builds. Put on one zero, their energies agreed within 0.13 meV per atom in nine of ten, but about one magnetic run in fifty ended in another state."}, "notes": ["A learned potential took the relaxation's first steps, and DFT finished it. No distortion of lower symmetry was looked for, except any that an order of spins or orbitals brings, so the crystal may be unstable against one.", "The values with spin–orbit coupling rest on a further run, with no atom moved. All the others leave it out. In our tests on six compounds, our DFT code and VASP differed by 0.01 eV per atom on average in the coupling's effect on the formation energy.", "The hull is built from a list of measured and predicted phases of these elements, in the same method. Most of those were relaxed by a learned potential and then loosely by DFT, which in a few left the potential's cell as it was.", "In our tests the cohesive energies of 22 transition metals missed by 0.4 eV per atom on average, and a compound carries its elements' errors in proportion.", "The states at the Fermi level are averaged over about 0.1 eV.", "A label such as Ba1 counts that element's sites, in the structure's order.", "The formation energy is relative to bcc Ba, fcc Pt and hcp Zn.", "Our list of phases has no other structure of this formula, so none was compared."], "structure": {"cell": {"a": 4.377, "b": 11.485, "c": 12.619}, "sites": [["Ba", "2a", 0, 0, 0], ["Ba", "4i", 0, 0, 0.331], ["Pt", "2d", 0.5, 0, 0.5], ["Pt", "4h", 0, 0.2773, 0.5], ["Zn", "8l", 0, 0.2879, 0.0999], ["Zn", "8l", 0, 0.2967, 0.3018]], "relaxed_in": "r²SCAN", "before_relaxation": {"source": "a calculated one from the Alexandria database", "space_group": "Immm", "cell": {"a": 4.425, "b": 11.466, "c": 12.903}, "sites": [["Ba", "2a", 0, 0, 0], ["Ba", "4i", 0, 0, 0.3308], ["Pt", "2d", 0.5, 0, 0.5], ["Pt", "4h", 0, 0.2748, 0.5], ["Zn", "8l", 0, 0.288, 0.1006], ["Zn", "8l", 0, 0.3009, 0.3033]]}}, "values": {"formation_energy_eV_per_atom": -0.474, "energy_above_hull_meV_per_atom": 67, "cohesive_energy_eV_per_atom": 2.97, "band_gap_eV": 0.0, "states_at_fermi_level_per_eV_per_atom": 0.51, "unenhanced_sommerfeld_coefficient_mJ_per_K2_per_mol_of_atoms": 1.19, "density_g_per_cm3": 7.96, "volume_Å3_per_atom": 22.65, "magnetic_order": "none", "formation_energy_with_spin_orbit_eV_per_atom": -0.455, "band_gap_with_spin_orbit_eV": 0.0, "states_at_fermi_level_with_spin_orbit_per_eV_per_atom": 0.5, "dimensions_of_bonding": 3, "is_polar": false, "nearest_neighbours_Å": {"Pt–Zn": 2.51, "Zn–Zn": 2.52, "Ba–Pt": 3.06}, "neighbours": {"Ba1": "4 Pt at 3.37 Å, 12 Zn (4 at 3.54 and 8 at 4.06 Å) and 2 Ba at 4.18 Å", "Ba2": "2 Pt at 3.06 Å (91° apart), 10 Zn (4 at 3.39, 2 at 3.43 and 4 at 3.61 Å) and 4 Ba (1 at 4.18, 1 at 4.27 and 2 at 4.38 Å) [2 more Pt at 3.83 Å]", "Pt1": "4 Zn at 2.74 Å and 4 Ba at 3.06 Å", "Pt2": "6 Zn (2 at 2.51 and 4 at 2.63 Å) and 2 Ba at 3.37 Å", "Zn1": "4 Zn (1 at 2.52, 1 at 2.55 and 2 at 2.70 Å), 3 Pt (2 at 2.63 and 1 at 2.74 Å) and 3 Ba (2 at 3.39 and 1 at 3.54 Å)", "Zn2": "1 Pt at 2.51 Å, 5 Zn (1 at 2.55, 2 at 2.70 and 2 at 2.77 Å) and 5 Ba (1 at 3.43, 2 at 3.61 and 2 at 4.06 Å)"}, "shortest_distances_of_other_pairs_Å": {"Pt–Pt": 3.86}, "lowest_mixture_of_other_formulas": [{"formula": "BaPtZn2", "space_group": "Cmcm", "share_of_atoms": 0.743, "formation_energy_eV_per_atom": -0.602, "structure_is_by_analogy": true}, {"formula": "BaPt2Zn9", "space_group": "I4_1/amd", "share_of_atoms": 0.171, "formation_energy_eV_per_atom": -0.422, "structure_is_from": "Alexandria"}, {"formula": "BaZn5", "space_group": "Cmcm", "share_of_atoms": 0.086, "formation_energy_eV_per_atom": -0.26, "structure_is_from": "the Materials Project"}], "energy_above_that_mixture_meV_per_atom": 67}, "notes_on_the_results": {"notes": ["No lower state came from starting with parallel spins."]}, "run_times": {"relaxation_and_ground_state": ["The learned potential PET-MAD, first guess at the structure, which DFT may not use (14 atoms): 25 s on 4 vCPUs (Intel Xeon).", "Our DFT code, r²SCAN single point, 4 runs (14 atoms): from 17 s (96 k-points, light settings) to 60 s (96 k-points, spin-polarised, light settings) on 4 vCPUs (Intel Xeon), summing to 2.6 min.", "Our DFT code, r²SCAN single point (14 atoms, 288 k-points): 17 s on 16 vCPUs (Intel Xeon).", "Our DFT code, r²SCAN relaxation, 2 runs (14 atoms): 27 s (135 k-points, 7 steps) and 34 s (288 k-points, 4 steps) on 16 vCPUs.", "Our DFT code, r²SCAN single point with band energies (14 atoms, 160 k-points, bands at 126 k-points): 12 s on 16 vCPUs (AMD EPYC).", "Our DFT code, r²SCAN single point with density of states (14 atoms, 81 k-points, 648-point k-mesh for the density of states): 45 s on 16 vCPUs (Intel Xeon).", "Our DFT code, r²SCAN+SOC single point with density of states (14 atoms, 81 k-points, 648-point k-mesh for the density of states): 92 s on 16 vCPUs (Intel Xeon).", "Together these used 73 vCPU-minutes."]}}